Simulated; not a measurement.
{"formula": "ScFeC2", "space_group": "Amm2", "property": "relaxed structure and formation energy", "method": {"name": "r²SCAN", "program": "dft", "known_error": "On magnetic metals in our tests, it missed measured formation enthalpies by 0.08 eV per atom and volumes by 2% on average. Its competing phases and elements may have used any of our builds. Put on one zero, their energies agreed within 0.13 meV per atom in nine of ten, but about one magnetic run in fifty ended in another state."}, "notes": ["A learned potential took the relaxation's first steps, and DFT finished it. No distortion of lower symmetry was looked for, except any that an order of spins or orbitals brings, so the crystal may be unstable against one.", "The hull is built from a list of measured and predicted phases of these elements, in the same method. Most of those were relaxed by a learned potential and then loosely by DFT, which in a few left the potential's cell as it was.", "In our tests the cohesive energies of 22 transition metals missed by 0.4 eV per atom on average, and a compound carries its elements' errors in proportion.", "The states at the Fermi level are averaged over about 0.1 eV.", "The formation energy is relative to hcp Sc (ferromagnetic in r²SCAN, unlike the real metal; the moments lower that metal by about 40 meV per Sc atom), ferromagnetic bcc Fe and graphite.", "r²SCAN puts the magnetic metals Cr, Fe and Co too low in energy beside many of their compounds, so one that has been made can seem unstable, most of all where that element is among its competing phases. In our tests, the formation energies of CoSb, Co₂P, Zr₂Co, HfCo₂, FeGe, FeSi and Cr₃Si lay about 0.1 to 0.2 eV per atom above measured ones, but those of Pt's alloys with Cr or Fe (CrPt₃, FePt, FePt₃ and Fe₃Pt) lay about as far below.", "r²SCAN can give a metal moments that are too large, or that the real one lacks, and can choose the wrong order."], "values": {"formation_energy_eV_per_atom": -0.259, "energy_above_hull_meV_per_atom": 74, "cohesive_energy_eV_per_atom": 6.24, "band_gap_eV": 0.0, "states_at_fermi_level_per_eV_per_atom": 0.33, "unenhanced_sommerfeld_coefficient_mJ_per_K2_per_mol_of_atoms": 0.77, "density_g_per_cm3": 4.87, "volume_Å3_per_atom": 10.64, "magnetic_order": "antiferromagnetic", "kind_of_order_is_decided_in_this_method": true, "net_moment_μB_per_formula_unit": 0.0, "dimensions_of_bonding": 3, "is_polar": true, "nearest_neighbours_Å": {"C–C": 1.4, "Fe–C": 1.91, "Sc–C": 2.43}, "neighbours": {"Sc": "8 C (4 at 2.43 and 4 at 2.56 Å), 6 Fe (4 at 2.81 and 2 at 2.90 Å) and 2 Sc at 3.23 Å", "Fe": "4 C (2 at 1.91 and 2 at 1.94 Å) and 6 Sc (4 at 2.81 and 2 at 2.90 Å)", "C": "1 C at 1.40 Å, 2 Fe at 1.91 and 1.94 Å and 4 Sc (2 at 2.43 and 2 at 2.56 Å)"}, "shortest_distances_of_other_pairs_Å": {"Fe–Fe": 3.23}, "lowest_mixture_of_other_formulas": [{"formula": "Sc3FeC4", "space_group": "Immm", "share_of_atoms": 0.667, "formation_energy_eV_per_atom": -0.499, "structure_is_from": "the Materials Project"}, {"formula": "C", "share_of_atoms": 0.167}, {"formula": "Fe", "share_of_atoms": 0.167}], "energy_above_that_mixture_meV_per_atom": 74}, "structure": {"cell": {"a": 3.234, "b": 4.464, "c": 5.896}, "sites": [["Sc", "2a", 0, 0, 0], ["Fe", "2b", 0.5, 0, 0.4083], ["C", "4e", 0.5, 0.157, 0.7151]], "relaxed_in": "r²SCAN", "before_relaxation": {"source": "a calculated one from the Alexandria database", "space_group": "Amm2", "cell": {"a": 3.245, "b": 4.499, "c": 5.83}, "sites": [["Sc", "2a", 0, 0, 0], ["Fe", "2b", 0.5, 0, 0.3901], ["C", "4e", 0.5, 0.1553, 0.7062]]}}, "notes_on_the_results": {"notes": ["Through its 8 C, Sc shares faces with 2 Sc, edges with 4 Sc and 8 Fe, and corners with 8 Sc. Through its 4 C, Fe shares edges with 8 Sc, and corners with 4 Fe (Fe–C–Fe 148°).", "Another structure of this formula, one from the Materials Project in space group P4/nmm, lies 35 meV per atom below the crystal. That structure has a formation energy of −0.294 eV per atom and 10.4 Å³ per atom, and is listed with 8 atoms in its primitive cell. On its own mesh of k-points, that structure's gap is zero in r²SCAN. The Materials Project or the COD lists a sample in that space group.", "The relaxed crystal is itself among the listed phases, one built by analogy with a form of LuFeC₂."]}, "run_times": {"relaxation_and_ground_state": ["The learned potential PET-OMat, first guess at the structure, which DFT may not use (4 atoms): 9 s on 4 vCPUs (AMD EPYC).", "r²SCAN single point, 15 runs: from 5 s (4 atoms, 200 k-points, spin-polarised) to 29 s (8 atoms, 500 k-points, spin-polarised, light settings) on 4 vCPUs (Intel Xeon), summing to 4.7 min.", "r²SCAN single point, 8 runs (spin-polarised): from 6 s (8 atoms, 600 k-points, light settings) to 18 s (16 atoms, 400 k-points, light settings) on 16 vCPUs, summing to 90 s.", "r²SCAN relaxation, 4 runs (spin-polarised): from 8 s (8 atoms, 500 k-points, 5 steps) to 45 s (4 atoms, 4,950 k-points, 7 steps) on 16 vCPUs, summing to 79 s.", "r²SCAN single point with band energies (8 atoms, 1,056 k-points, bands at 420 k-points, spin-polarised): 15 s on 16 vCPUs (AMD EPYC).", "Together these used 68 vCPU-minutes."]}}